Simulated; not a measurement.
{"formula": "CaVRh2", "space_group": "P4/mmm", "property": "magnetic moments under pressure", "method": {"name": "r²SCAN, from cells of slightly less and more volume with the shape and atoms relaxed, at 0 K", "program": "dft", "known_error": "In our tests of r²SCAN on three strongly magnetic metals, the net moment's fall with pressure was within 12% of the measured one in two of them, but three times too small in YFe₂, and in 29 crystals whose d ln m/d ln V was 1 or more, another meta-GGA found no magnetic order in half, and typically differed by a factor of two in the rest."}, "notes": ["The remaining notes are on the crystal's structure and ground state.", "r²SCAN can give a metal moments that are too large, or that the real one lacks, and can choose the wrong order."], "values": {"log_moment_slope_with_log_volume": -0.99, "hydrostatic_bulk_modulus_GPa": 123}, "structure": {"cell": {"a": 3.026, "c": 7.236}, "sites": [["Ca", "1a", 0, 0, 0], ["V", "1b", 0, 0, 0.5], ["Rh", "2h", 0.5, 0.5, 0.3047]], "relaxed_in": "r²SCAN", "starting_structure": "a calculated one from the Alexandria database"}, "ground_state": {"method": "r²SCAN", "program": "dft", "energy_above_hull_meV_per_atom": 48, "magnetic_order": "ferromagnetic"}, "notes_on_the_results": {"notes": ["With 2% less and more volume (steps of 0.02 in ln V), and the shape and atoms relaxed, in the same magnetic order, the pressure changes by +2.56 and −2.34 GPa, which is a bulk modulus of 123 GPa. Each 1% of volume changes a by 0.33% and c by 0.35%.", "The integral of the spin density's size, which is 0.25 μB per atom, changes by +2.03% when squeezed and by −1.92% when stretched, so d ln m/d ln V is −0.99. The net moment changes by +0.040 and −0.038 μB per formula unit."]}, "run_times": {"this_property": ["r²SCAN relaxation in a fixed cell, 5 runs (4 atoms, 3,072 k-points, spin-polarised): from 9 s (1 step) to 33 s (3 steps) on 16 vCPUs, summing to 1.7 min."]}}